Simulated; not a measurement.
{"material": "YS on SiGe(110)", "family": "metallic compounds on silicon and germanium", "design": {"semiconductor": "SiGe", "face": "(110)", "contact": "YS"}, "name": "YS on SiGe(110)", "semiconductor": "SiGe", "semiconductor_face": "(110)", "contact": "YS", "contact_structure": "relaxed from COD 1539528", "contact_space_group": "Fm-3m", "spin": "none, so any magnetic order is left out", "terminating_element": null, "segregated_element": null, "method": "Periodic cells of alternating semiconductor and contact, each with two interfaces and its own orientation of the contact, which takes the strain. The learned potential PET-MAD chose each cell's endings and arrangement. Our DFT code then relaxed all but the semiconductor's middle in r²SCAN (PAW, 480 eV). A barrier joins r²SCAN's Fermi level to the bulk's HSE06 band edges through the electrostatic potential in that middle, with spin–orbit coupling in the valence edge. It and the interface energy are means of the cell's two interfaces. The interface energy is against the bulk semiconductor and the strained contact, whose strain energy is the learned potential's, at the chemical potentials given, which are in the middle of any range that is left free, and against the pure element for any added atoms. That with no reservoir has each cell at the potentials that favour it least, of those that the two crystals allow. A relaxation has settled once its forces are under 0.12 eV/Å and the next step promises under 0.03 eV, or once they are under 0.35 eV/Å and two steps have gained under 0.03 eV.", "check_against_measurements": {"summary": "This method failed its comparison with measurements on such contacts. Against published barriers of 12 compound contacts on Si and Ge, half of them sputtered nitrides and most with one reading, it was 0.30 eV off (root mean square). The difference between two contacts was 0.36 eV off, which is worse than the 0.26 eV of predicting none, and had the right sign in only 7 of 18 pairs that differ by 0.2 eV or more. Three of the nitrides, including the worst miss, had an amorphous layer at the interface, which the calculation lacks, but it fails without them too. SiGe and interface energies are unchecked. So these values are this method's, and aren't known to be a real contact's.", "properties": {}}, "notes": ["every interface is clean and at 0 K; the search lets the outer 3 to 4 Å of each crystal mix, which for a reactive metal can take up most or all of the contact, as that may be only 11 Å thick", "the search is short and can miss the lowest arrangement, and the barriers have no image lowering or band bending", "the k-mesh is shifted to leave out the zone's centre, so states at a band's very edge aren't sampled; a negative barrier means that the Fermi level lies in the band, and its size is rough", "VASP supplied the band edges' small steps from the k-mesh to the true extrema, and the spin–orbit shift", "SiGe is an ordered crystal, which stands for the alloy with equal parts"], "caution": "Some of these results are doubtful; see the notes after them.", "electron_barrier_eV": 0.92, "hole_barrier_eV": 0.11, "hse06_band_gap_eV": 1.03, "interface_energy_J_per_m2": 0.61, "interface_energy_with_no_reservoir_J_per_m2": 0.96, "values_are": "means over the cells", "cells_without_a_result": 0, "barrier_standard_error_eV": 0.07, "barrier_standard_error_is": "from the 0.14 eV by which such a contact's cells usually scatter", "chemical_potentials_against_the_elements_eV": {"Si": 0.01, "Ge": 0.01, "Y": -2.28, "S": -2.28}, "cells": [{"contact_face": "(100)", "contact_strains_percent": [0.3, -5.4], "area_angstrom2": 87.0, "formula": "Ge52S30Si52Y30", "electron_barrier_eV": 1.0, "hole_barrier_eV": 0.04, "interface_energy_J_per_m2": 0.24, "k_mesh": [4, 2, 1], "largest_force_eV_per_angstrom": 0.067, "relaxation_settled": true, "thickest_mixed_layer_angstrom": 0.0, "contact_atoms": 60, "contact_atoms_over_3.6_angstrom_from_the_semiconductors": 44, "structure_from_the_learned_potential": {"lattice_angstrom": [[7.841, 0.0, 0.0], [0.0, 11.089, 0.0], [3.902, -3.709, 41.078]], "species": ["S", "S", "Y", "Y", "Y", "Y", "S", "S", "S", "S", "Y", "Y", "S", "S", "S", "S", "Y", "Y", "S", "S", "Y", "Y", "Y", "Y", "Ge", "Ge", "Si", "Si", "Si", "Si", "Ge", "Ge", "Si", "Si", "Ge", "Ge", "Ge", "Ge", "Si", "Si", "Si", "Si", "Ge", "Ge", "Si", "Si", "Ge", "Ge", "Si", "Si", "Si", "Si", "Ge", "Ge", "Ge", "Ge", "Si", "Si", "Si", "Si", "Ge", "Ge", "Ge", "Ge", "Si", "Si", "Si", "Si", "Ge", "Ge", "Ge", "Ge", "Si", "Si", "Si", "Si", "Ge", "Ge", "Ge", "Ge", "Si", "Si", "Si", "Si", "Ge", "Ge", "Ge", "Ge", "Si", "Si", "Si", "Si", "Ge", "Ge", "Ge", "Ge", "Si", "Si", "Si", "Si", "Ge", "Ge", "Ge", "Ge", "Ge", "Ge", "Si", "Si", "Ge", "Ge", "Si", "Si", "Si", "Si", "Ge", "Ge", "Ge", "Ge", "Si", "Si", "Ge", "Ge", "Si", "Si", "Si", "Si", "Ge", "Ge", "Y", "Y", "Y", "Y", "S", "S", "Y", "Y", "S", "S", "S", "S", "Y", "Y", "S", "S", "S", "S", "Y", "Y", "Y", "Y", "S", "S", "Y", "Y", "Y", "Y", "Y", "Y", "S", "S", "S", "S", "S", "S"], "cartesian_positions_angstrom": [[7.848, 1.254, -17.813], [3.927, 1.254, -17.813], [1.967, 3.095, -17.886], [5.888, 3.095, -17.886], [1.968, 6.796, -17.778], [5.889, 6.796, -17.778], [3.928, 8.663, -17.65], [7.848, 8.663, -17.65], [7.848, 4.942, -17.694], [3.927, 4.942, -17.694], [1.968, 10.513, -17.689], [5.889, 10.513, -17.689], [5.886, 2.996, -15.137], [1.965, 2.996, -15.137], [1.965, 6.789, -14.985], [5.886, 6.789, -14.985], [7.845, 4.889, -14.888], [3.925, 4.889, -14.888], [1.967, 10.589, -14.909], [5.888, 10.589, -14.909], [7.846, 8.7, -14.149], [3.925, 8.7, -14.149], [7.845, 1.326, -13.797], [3.924, 1.326, -13.797], [0.015, 4.012, -12.012], [3.936, 4.012, -12.012], [5.889, 8.569, -11.821], [1.969, 8.569, -11.821], [5.893, 2.501, -11.774], [1.973, 2.501, -11.774], [0.008, 10.082, -11.703], [3.929, 10.082, -11.703], [7.847, 5.476, -10.038], [3.926, 5.476, -10.038], [5.888, 6.928, -10.006], [1.967, 6.928, -10.006], [5.888, 1.424, -9.658], [1.968, 1.424, -9.658], [0.006, 0.066, -9.631], [3.926, 0.066, -9.631], [5.886, 8.225, -7.92], [1.965, 8.225, -7.92], [0.005, 4.241, -7.914], [3.926, 4.241, -7.914], [5.885, 2.86, -7.792], [1.964, 2.86, -7.792], [3.927, 9.622, -7.819], [0.006, 9.622, -7.819], [0.002, -0.016, -5.89], [0.002, 5.555, -5.897], [3.923, -0.016, -5.89], [3.923, 5.555, -5.898], [5.885, 6.931, -5.891], [5.885, 1.394, -5.882], [1.964, 6.931, -5.891], [1.964, 1.394, -5.882], [1.96, 2.772, -3.921], [1.96, 8.317, -3.921], [5.881, 2.772, -3.921], [5.881, 8.317, -3.921], [0.0, 9.703, -3.921], [0.0, 4.158, -3.921], [3.921, 9.703, -3.921], [3.921, 4.158, -3.921], [3.921, 5.545, -1.96], [3.921, 0.0, -1.96], [0.0, 5.545, -1.96], [0.0, 0.0, -1.96], [1.96, 1.386, -1.96], [1.96, 6.931, -1.96], [5.881, 1.386, -1.96], [5.881, 6.931, -1.96], [5.881, 8.317, 0.0], [5.881, 2.772, 0.0], [1.96, 8.317, 0.0], [1.96, 2.772, 0.0], [3.921, 4.158, 0.0], [3.921, 9.703, 0.0], [0.0, 4.158, 0.0], [0.0, 9.703, 0.0], [0.0, 0.0, 1.96], [0.0, 5.545, 1.96], [3.921, 0.0, 1.96], [3.921, 5.545, 1.96], [5.881, 6.931, 1.96], [5.881, 1.386, 1.96], [1.96, 6.931, 1.96], [1.96, 1.386, 1.96], [1.96, 2.772, 3.921], [1.96, 8.317, 3.921], [5.881, 2.772, 3.921], [5.881, 8.317, 3.921], [0.0, 9.703, 3.921], [0.0, 4.158, 3.921], [3.921, 9.703, 3.921], [3.921, 4.158, 3.921], [3.916, 5.552, 5.899], [3.917, -0.019, 5.891], [-0.005, 5.553, 5.899], [-0.003, -0.019, 5.891], [1.958, 1.39, 5.88], [1.957, 6.929, 5.89], [5.879, 1.39, 5.88], [5.878, 6.929, 5.89], [-0.004, 9.616, 7.819], [3.916, 9.616, 7.819], [1.953, 2.855, 7.79], [5.874, 2.855, 7.79], [3.915, 4.236, 7.914], [-0.006, 4.236, 7.914], [5.876, 8.219, 7.92], [1.955, 8.219, 7.92], [3.911, 0.058, 9.632], [-0.009, 0.058, 9.632], [5.873, 1.416, 9.655], [1.952, 1.416, 9.655], [1.952, 6.921, 10.005], [5.872, 6.921, 10.005], [3.911, 5.469, 10.04], [-0.01, 5.469, 10.04], [3.912, 10.069, 11.701], [-0.009, 10.069, 11.701], [1.953, 2.493, 11.77], [5.874, 2.493, 11.77], [1.952, 8.558, 11.821], [5.872, 8.558, 11.821], [3.915, 4.003, 12.014], [-0.006, 4.003, 12.014], [3.905, 1.322, 13.789], [7.826, 1.322, 13.79], [3.904, 8.684, 14.152], [7.824, 8.684, 14.152], [5.866, 10.581, 14.879], [1.945, 10.581, 14.879], [7.824, 4.882, 14.899], [3.903, 4.882, 14.899], [5.864, 6.78, 15.015], [1.943, 6.78, 15.015], [5.865, 2.993, 15.124], [1.944, 2.993, 15.124], [5.866, 10.488, 17.647], [1.945, 10.488, 17.647], [3.905, 4.932, 17.726], [7.826, 4.932, 17.726], [3.905, 8.638, 17.611], [7.826, 8.638, 17.611], [5.866, 6.781, 17.822], [1.946, 6.781, 17.822], [5.866, 3.078, 17.87], [1.945, 3.078, 17.87], [7.826, 1.232, 17.762], [3.905, 1.232, 17.762], [7.83, 8.628, 20.45], [7.83, 4.934, 20.557], [7.83, 1.251, 20.58], [3.909, 8.628, 20.45], [3.909, 4.934, 20.557], [3.91, 1.251, 20.58], [5.869, 10.48, 20.433], [5.869, 6.789, 20.593], [5.869, 3.095, 20.586], [1.948, 10.48, 20.433], [1.948, 6.789, 20.593], [1.948, 3.095, 20.586]]}, "structure_relaxed_in_r2scan": {"lattice_angstrom": [[7.841, 0.0, 0.0], [0.0, 11.089, 0.0], [3.903, -3.703, 41.116]], "species": ["S", "S", "Y", "Y", "Y", "Y", "S", "S", "S", "S", "Y", "Y", "S", "S", "S", "S", "Y", "Y", "S", "S", "Y", "Y", "Y", "Y", "Ge", "Ge", "Si", "Si", "Si", "Si", "Ge", "Ge", "Si", "Si", "Ge", "Ge", "Ge", "Ge", "Si", "Si", "Si", "Si", "Ge", "Ge", "Si", "Si", "Ge", "Ge", "Si", "Si", "Si", "Si", "Ge", "Ge", "Ge", "Ge", "Si", "Si", "Si", "Si", "Ge", "Ge", "Ge", "Ge", "Si", "Si", "Si", "Si", "Ge", "Ge", "Ge", "Ge", "Si", "Si", "Si", "Si", "Ge", "Ge", "Ge", "Ge", "Si", "Si", "Si", "Si", "Ge", "Ge", "Ge", "Ge", "Si", "Si", "Si", "Si", "Ge", "Ge", "Ge", "Ge", "Si", "Si", "Si", "Si", "Ge", "Ge", "Ge", "Ge", "Ge", "Ge", "Si", "Si", "Ge", "Ge", "Si", "Si", "Si", "Si", "Ge", "Ge", "Ge", "Ge", "Si", "Si", "Ge", "Ge", "Si", "Si", "Si", "Si", "Ge", "Ge", "Y", "Y", "Y", "Y", "S", "S", "Y", "Y", "S", "S", "S", "S", "Y", "Y", "S", "S", "S", "S", "Y", "Y", "Y", "Y", "S", "S", "Y", "Y", "Y", "Y", "Y", "Y", "S", "S", "S", "S", "S", "S"], "cartesian_positions_angstrom": [[7.848, 1.243, -17.822], [3.927, 1.243, -17.822], [1.967, 3.079, -17.847], [5.887, 3.079, -17.847], [1.967, 6.802, -17.77], [5.888, 6.802, -17.77], [3.927, 8.652, -17.676], [7.848, 8.652, -17.676], [7.848, 4.941, -17.7], [3.927, 4.941, -17.7], [1.967, 10.508, -17.64], [5.887, 10.508, -17.64], [5.887, 2.985, -15.13], [1.967, 2.985, -15.13], [1.967, 6.769, -15.001], [5.887, 6.769, -15.001], [7.848, 4.86, -14.844], [3.927, 4.86, -14.844], [1.966, 10.566, -14.922], [5.887, 10.566, -14.922], [7.847, 8.681, -14.122], [3.926, 8.681, -14.122], [7.848, 1.331, -13.722], [3.927, 1.331, -13.722], [0.005, 4.014, -12.0], [3.926, 4.014, -12.0], [5.887, 8.592, -11.823], [1.966, 8.592, -11.823], [5.886, 2.514, -11.761], [1.966, 2.514, -11.761], [0.006, 10.098, -11.7], [3.927, 10.098, -11.7], [7.846, 5.499, -10.014], [3.925, 5.499, -10.014], [5.886, 6.94, -10.016], [1.965, 6.94, -10.016], [5.886, 1.431, -9.654], [1.966, 1.431, -9.654], [0.005, 0.08, -9.615], [3.926, 0.08, -9.615], [5.884, 8.234, -7.917], [1.964, 8.234, -7.917], [0.004, 4.24, -7.905], [3.924, 4.24, -7.905], [5.884, 2.861, -7.785], [1.964, 2.861, -7.785], [3.924, 9.624, -7.819], [0.003, 9.624, -7.819], [0.002, -0.016, -5.888], [0.002, 5.56, -5.893], [3.923, -0.016, -5.888], [3.923, 5.56, -5.893], [5.883, 6.933, -5.894], [5.883, 1.392, -5.882], [1.962, 6.933, -5.894], [1.962, 1.392, -5.882], [1.96, 2.772, -3.921], [1.96, 8.317, -3.921], [5.881, 2.772, -3.921], [5.881, 8.317, -3.921], [0.0, 9.703, -3.921], [0.0, 4.158, -3.921], [3.921, 9.703, -3.921], [3.921, 4.158, -3.921], [3.921, 5.545, -1.96], [3.921, 0.0, -1.96], [0.0, 5.545, -1.96], [0.0, 0.0, -1.96], [1.96, 1.386, -1.96], [1.96, 6.931, -1.96], [5.881, 1.386, -1.96], [5.881, 6.931, -1.96], [5.881, 8.317, 0.0], [5.881, 2.772, 0.0], [1.96, 8.317, 0.0], [1.96, 2.772, 0.0], [3.921, 4.158, 0.0], [3.921, 9.703, 0.0], [0.0, 4.158, 0.0], [0.0, 9.703, 0.0], [0.0, 0.0, 1.96], [0.0, 5.545, 1.96], [3.921, 0.0, 1.96], [3.921, 5.545, 1.96], [5.881, 6.931, 1.96], [5.881, 1.386, 1.96], [1.96, 6.931, 1.96], [1.96, 1.386, 1.96], [1.96, 2.772, 3.921], [1.96, 8.317, 3.921], [5.881, 2.772, 3.921], [5.881, 8.317, 3.921], [0.0, 9.703, 3.921], [0.0, 4.158, 3.921], [3.921, 9.703, 3.921], [3.921, 4.158, 3.921], [3.918, 5.56, 5.893], [3.918, -0.016, 5.887], [-0.003, 5.56, 5.893], [-0.003, -0.016, 5.887], [1.958, 1.391, 5.881], [1.957, 6.931, 5.892], [5.878, 1.391, 5.881], [5.878, 6.931, 5.892], [-0.005, 9.622, 7.816], [3.916, 9.622, 7.816], [1.956, 2.858, 7.783], [5.876, 2.858, 7.783], [3.916, 4.237, 7.903], [-0.005, 4.237, 7.903], [5.876, 8.233, 7.915], [1.956, 8.233, 7.915], [3.914, 0.075, 9.613], [-0.006, 0.075, 9.613], [5.874, 1.427, 9.651], [1.954, 1.427, 9.651], [1.954, 6.934, 10.01], [5.874, 6.934, 10.009], [3.914, 5.494, 10.011], [-0.007, 5.494, 10.011], [3.914, 10.087, 11.693], [-0.007, 10.087, 11.693], [1.952, 2.513, 11.757], [5.872, 2.513, 11.757], [1.953, 8.58, 11.818], [5.874, 8.58, 11.818], [3.912, 4.013, 11.998], [-0.008, 4.013, 11.998], [3.912, 1.325, 13.716], [7.832, 1.325, 13.716], [3.91, 8.665, 14.114], [7.831, 8.665, 14.114], [5.871, 10.556, 14.892], [1.95, 10.556, 14.892], [7.83, 4.855, 14.847], [3.909, 4.855, 14.847], [5.869, 6.762, 15.019], [1.949, 6.762, 15.019], [5.87, 2.982, 15.117], [1.95, 2.982, 15.117], [5.869, 10.495, 17.599], [1.948, 10.495, 17.599], [3.908, 4.926, 17.716], [7.829, 4.926, 17.716], [3.908, 8.633, 17.639], [7.829, 8.633, 17.639], [5.869, 6.783, 17.795], [1.948, 6.783, 17.795], [5.868, 3.062, 17.837], [1.948, 3.062, 17.837], [7.829, 1.229, 17.783], [3.908, 1.229, 17.783], [7.829, 8.616, 20.499], [7.829, 4.932, 20.565], [7.829, 1.241, 20.576], [3.909, 8.616, 20.499], [3.909, 4.932, 20.565], [3.908, 1.241, 20.576], [5.869, 10.472, 20.468], [5.869, 6.779, 20.595], [5.869, 3.085, 20.597], [1.948, 10.472, 20.468], [1.948, 6.779, 20.595], [1.948, 3.085, 20.597]]}}, {"contact_face": "(110)", "contact_strains_percent": [0.3, 0.3], "area_angstrom2": 43.5, "formula": "Ge26S14Si26Y12", "electron_barrier_eV": 0.73, "hole_barrier_eV": 0.3, "interface_energy_J_per_m2": 0.69, "k_mesh": [4, 4, 1], "largest_force_eV_per_angstrom": 0.04, "relaxation_settled": true, "thickest_mixed_layer_angstrom": 0.0, "contact_atoms": 26, "contact_atoms_over_3.6_angstrom_from_the_semiconductors": 20, "structure_from_the_learned_potential": {"lattice_angstrom": [[3.921, 5.545, 0.0], [-3.921, 5.545, 0.0], [-0.015, -5.553, 39.331]], "species": ["S", "S", "Y", "Y", "Y", "S", "S", "Ge", "Ge", "Si", "Si", "Ge", "Si", "Si", "Ge", "Si", "Si", "Ge", "Ge", "Si", "Si", "Ge", "Ge", "Si", "Si", "Ge", "Ge", "Si", "Si", "Ge", "Ge", "Si", "Si", "Ge", "Ge", "Si", "Si", "Ge", "Ge", "Si", "Si", "Ge", "Ge", "Si", "Si", "Ge", "Ge", "Ge", "Ge", "Si", "Si", "Ge", "Si", "Si", "Ge", "Si", "Si", "Ge", "Ge", "S", "S", "Y", "Y", "Y", "S", "S", "Y", "Y", "S", "S", "Y", "Y", "S", "S", "Y", "Y", "S", "S"], "cartesian_positions_angstrom": [[0.006, 4.863, -15.809], [0.014, 10.408, -15.809], [-0.004, 2.095, -15.703], [0.024, 7.64, -15.702], [-1.951, 4.834, -13.883], [-1.951, 7.52, -13.802], [1.972, 7.56, -13.785], [0.006, 9.852, -11.867], [0.013, 4.307, -11.864], [1.97, 2.951, -11.744], [-1.95, 2.841, -11.629], [-1.956, 6.941, -9.862], [-0.018, 5.52, -9.819], [0.026, 11.062, -9.82], [1.966, 6.858, -9.782], [-1.956, 8.319, -7.88], [1.965, 8.306, -7.858], [-0.0, 4.162, -7.841], [0.013, 9.706, -7.841], [-3.916, 5.544, -5.882], [-0.001, 5.544, -5.882], [-1.957, 6.938, -5.898], [1.964, 6.928, -5.885], [-1.96, 8.317, -3.921], [-1.96, 2.772, -3.921], [0.0, 9.703, -3.921], [0.0, 4.158, -3.921], [0.0, 0.0, -1.96], [0.0, 5.545, -1.96], [-1.96, 6.931, -1.96], [1.96, 6.931, -1.96], [-1.96, 8.317, 0.0], [-1.96, 2.772, 0.0], [0.0, 9.703, 0.0], [0.0, 4.158, 0.0], [-3.921, 5.545, 1.96], [0.0, 5.545, 1.96], [-1.96, 6.931, 1.96], [1.96, 6.931, 1.96], [1.96, 2.772, 3.921], [-1.96, 2.772, 3.921], [0.0, 9.703, 3.921], [0.0, 4.158, 3.921], [-3.927, 5.544, 5.88], [-0.001, 5.544, 5.88], [-1.962, 6.928, 5.885], [1.958, 6.938, 5.898], [0.003, 4.162, 7.84], [-0.01, 9.707, 7.84], [-1.966, 8.308, 7.856], [1.955, 8.321, 7.878], [-1.969, 6.855, 9.778], [-0.032, 11.061, 9.82], [0.011, 5.515, 9.822], [1.951, 6.938, 9.856], [-1.964, 8.374, 11.633], [-1.964, 2.939, 11.745], [0.0, 9.843, 11.863], [-0.007, 4.296, 11.865], [-1.965, 7.545, 13.788], [1.954, 7.508, 13.807], [1.957, 4.821, 13.887], [0.009, 2.084, 15.706], [-0.02, 7.627, 15.708], [-0.002, 4.851, 15.809], [-0.009, 10.397, 15.813], [1.955, 4.854, 17.782], [-1.964, 4.855, 17.737], [1.956, 7.635, 17.663], [-1.965, 7.623, 17.675], [-0.006, 2.079, 19.666], [-0.002, 7.623, 19.666], [-0.024, 4.853, 19.668], [0.015, 10.397, 19.666], [1.956, 4.855, 21.55], [-1.964, 4.855, 21.594], [1.956, 7.635, 21.672], [-1.965, 7.623, 21.661]]}, "structure_relaxed_in_r2scan": {"lattice_angstrom": [[3.921, 5.545, 0.0], [-3.921, 5.545, 0.0], [-0.011, -5.554, 39.301]], "species": ["S", "S", "Y", "Y", "Y", "S", "S", "Ge", "Ge", "Si", "Si", "Ge", "Si", "Si", "Ge", "Si", "Si", "Ge", "Ge", "Si", "Si", "Ge", "Ge", "Si", "Si", "Ge", "Ge", "Si", "Si", "Ge", "Ge", "Si", "Si", "Ge", "Ge", "Si", "Si", "Ge", "Ge", "Si", "Si", "Ge", "Ge", "Si", "Si", "Ge", "Ge", "Ge", "Ge", "Si", "Si", "Ge", "Si", "Si", "Ge", "Si", "Si", "Ge", "Ge", "S", "S", "Y", "Y", "Y", "S", "S", "Y", "Y", "S", "S", "Y", "Y", "S", "S", "Y", "Y", "S", "S"], "cartesian_positions_angstrom": [[-0.005, 4.856, -15.825], [0.021, 10.401, -15.826], [-0.008, 2.088, -15.668], [0.023, 7.632, -15.668], [-1.953, 4.834, -13.846], [-1.953, 7.527, -13.786], [1.968, 7.582, -13.767], [-0.004, 9.849, -11.842], [0.017, 4.304, -11.842], [1.967, 2.939, -11.71], [-1.954, 2.857, -11.591], [-1.956, 6.937, -9.84], [-0.02, 5.52, -9.796], [0.028, 11.064, -9.797], [1.964, 6.856, -9.768], [-1.957, 8.325, -7.868], [1.964, 8.308, -7.842], [-0.005, 4.162, -7.834], [0.011, 9.707, -7.834], [-3.914, 5.54, -5.877], [-0.002, 5.541, -5.877], [-1.958, 6.94, -5.893], [1.962, 6.926, -5.879], [-1.96, 8.317, -3.921], [-1.96, 2.772, -3.921], [0.0, 9.703, -3.921], [0.0, 4.158, -3.921], [0.0, 0.0, -1.96], [0.0, 5.545, -1.96], [-1.96, 6.931, -1.96], [1.96, 6.931, -1.96], [-1.96, 8.317, 0.0], [-1.96, 2.772, 0.0], [0.0, 9.703, 0.0], [0.0, 4.158, 0.0], [-3.921, 5.545, 1.96], [0.0, 5.545, 1.96], [-1.96, 6.931, 1.96], [1.96, 6.931, 1.96], [1.96, 2.772, 3.921], [-1.96, 2.772, 3.921], [0.0, 9.703, 3.921], [0.0, 4.158, 3.921], [-3.926, 5.54, 5.878], [0.003, 5.54, 5.878], [-1.961, 6.926, 5.88], [1.959, 6.94, 5.894], [0.005, 4.161, 7.835], [-0.01, 9.705, 7.835], [-1.963, 8.307, 7.844], [1.958, 8.322, 7.87], [-1.964, 6.852, 9.768], [-0.028, 11.061, 9.799], [0.02, 5.516, 9.799], [1.956, 6.934, 9.842], [-1.963, 8.395, 11.595], [-1.963, 2.934, 11.714], [0.008, 9.845, 11.845], [-0.013, 4.3, 11.845], [-1.963, 7.575, 13.771], [1.957, 7.52, 13.791], [1.958, 4.825, 13.851], [0.013, 2.079, 15.673], [-0.019, 7.624, 15.674], [0.01, 4.848, 15.833], [-0.016, 10.392, 15.832], [1.958, 4.849, 17.776], [-1.964, 4.861, 17.731], [1.957, 7.63, 17.673], [-1.964, 7.627, 17.67], [0.012, 2.082, 19.655], [-0.019, 7.628, 19.655], [-0.026, 4.857, 19.655], [0.019, 10.401, 19.655], [1.957, 4.849, 21.534], [-1.964, 4.861, 21.579], [1.957, 7.63, 21.636], [-1.964, 7.627, 21.639]]}}, {"contact_face": "(110)", "contact_strains_percent": [0.3, 0.3], "area_angstrom2": 65.2, "formula": "Ge39S21Si39Y19", "electron_barrier_eV": 0.93, "hole_barrier_eV": 0.1, "interface_energy_J_per_m2": 0.89, "k_mesh": [4, 4, 1], "largest_force_eV_per_angstrom": 0.102, "relaxation_settled": true, "thickest_mixed_layer_angstrom": 0.0, "contact_atoms": 40, "contact_atoms_over_3.6_angstrom_from_the_semiconductors": 30, "structure_from_the_learned_potential": {"lattice_angstrom": [[3.921, 5.545, 0.0], [-7.841, 5.545, 0.0], [2.591, -1.839, 39.783]], "species": ["Y", "Y", "S", "S", "Y", "S", "S", "S", "S", "Y", "Y", "Si", "Ge", "Si", "Ge", "Ge", "Si", "Ge", "Si", "Si", "Ge", "Si", "Ge", "Si", "Ge", "Si", "Ge", "Si", "Ge", "Si", "Si", "Si", "Ge", "Ge", "Ge", "Si", "Si", "Si", "Ge", "Ge", "Ge", "Si", "Si", "Si", "Ge", "Ge", "Ge", "Si", "Si", "Si", "Ge", "Ge", "Ge", "Si", "Si", "Si", "Ge", "Ge", "Ge", "Si", "Si", "Si", "Ge", "Ge", "Ge", "Si", "Si", "Si", "Ge", "Ge", "Ge", "Ge", "Si", "Ge", "Si", "Ge", "Si", "Ge", "Si", "Ge", "Si", "Si", "Ge", "Si", "Ge", "Ge", "Si", "Ge", "Si", "Y", "Y", "S", "S", "S", "S", "Y", "S", "S", "Y", "Y", "Y", "Y", "Y", "S", "S", "S", "Y", "Y", "Y", "S", "S", "S", "Y", "Y", "Y", "S", "S", "S"], "cartesian_positions_angstrom": [[1.649, 4.36, -16.008], [-3.582, 2.666, -16.006], [-2.254, 7.209, -16.011], [-3.61, 10.904, -15.993], [-4.893, 6.277, -15.921], [-0.964, 3.513, -15.873], [0.989, 6.29, -14.32], [-4.015, 4.559, -14.054], [-5.787, 7.972, -14.008], [-1.574, 5.67, -13.79], [-0.384, 1.294, -13.713], [-2.097, 8.086, -11.962], [-3.762, 9.943, -11.969], [2.05, 3.128, -11.811], [-0.057, 4.298, -11.748], [-3.98, 3.799, -11.702], [-1.842, 2.681, -11.662], [-5.86, 6.996, -9.954], [-3.948, 5.521, -9.924], [-3.863, 11.083, -9.854], [-1.992, 6.931, -9.836], [-0.014, 5.549, -9.739], [1.985, 6.884, -9.705], [-5.845, 8.331, -7.915], [-3.946, 4.153, -7.903], [-1.982, 8.293, -7.852], [-3.887, 9.736, -7.857], [-1.965, 2.776, -7.807], [0.007, 4.146, -7.81], [-3.928, 5.531, -5.912], [-7.831, 5.556, -5.883], [0.003, 5.542, -5.866], [-1.964, 6.922, -5.882], [-5.867, 6.95, -5.919], [1.96, 6.93, -5.861], [-1.96, 8.317, -3.921], [-5.881, 8.317, -3.921], [-1.96, 2.772, -3.921], [-3.921, 4.158, -3.921], [-3.921, 9.703, -3.921], [0.0, 4.158, -3.921], [-3.921, 5.545, -1.96], [0.0, 0.0, -1.96], [0.0, 5.545, -1.96], [-1.96, 6.931, -1.96], [-5.881, 6.931, -1.96], [1.96, 6.931, -1.96], [-1.96, 8.317, 0.0], [-5.881, 8.317, 0.0], [-1.96, 2.772, 0.0], [-3.921, 4.158, 0.0], [-3.921, 9.703, 0.0], [0.0, 4.158, 0.0], [-3.921, 5.545, 1.96], [-7.841, 5.545, 1.96], [0.0, 5.545, 1.96], [-1.96, 6.931, 1.96], [-5.881, 6.931, 1.96], [1.96, 6.931, 1.96], [-1.96, 8.317, 3.921], [1.96, 2.772, 3.921], [-1.96, 2.772, 3.921], [-3.921, 4.158, 3.921], [-3.921, 9.703, 3.921], [0.0, 4.158, 3.921], [-3.923, 5.541, 5.867], [-7.855, 5.529, 5.914], [0.004, 5.554, 5.884], [-1.967, 6.929, 5.859], [-5.89, 6.92, 5.883], [1.968, 6.948, 5.918], [-3.925, 4.142, 7.81], [-1.976, 8.318, 7.803], [0.02, 4.185, 7.855], [-5.914, 8.29, 7.852], [-3.957, 9.694, 7.906], [-1.937, 2.781, 7.917], [-1.95, 6.878, 9.701], [-3.952, 5.547, 9.737], [-5.931, 6.927, 9.836], [0.041, 5.528, 9.853], [-3.964, 11.059, 9.928], [-1.958, 1.44, 9.953], [-1.856, 8.219, 11.656], [-3.998, 9.334, 11.708], [-3.998, 4.3, 11.748], [-1.896, 3.12, 11.808], [0.14, 4.381, 11.964], [-6.032, 8.073, 11.967], [-0.395, 6.819, 13.702], [-5.505, 5.664, 13.811], [-1.891, 2.43, 14.01], [-4.033, 10.104, 14.056], [-2.946, 6.309, 14.328], [-4.908, 3.53, 15.882], [-0.989, 0.738, 15.923], [0.29, 5.37, 16.009], [-6.197, 7.224, 16.001], [-3.605, 8.223, 16.02], [-2.294, 4.366, 16.007], [0.968, 3.514, 17.972], [-0.342, 7.248, 17.972], [-5.553, 5.35, 17.976], [-1.628, 2.555, 17.909], [-2.942, 6.288, 17.928], [-4.278, 10.034, 17.939], [-2.297, 4.417, 19.878], [-3.601, 8.137, 19.892], [-0.988, 0.778, 19.906], [-4.919, 3.527, 19.908], [-6.21, 7.213, 19.882], [0.315, 5.372, 19.894], [-5.574, 5.386, 21.812], [0.977, 3.491, 21.807], [-0.337, 7.23, 21.814], [-4.263, 9.988, 21.858], [-1.662, 2.64, 21.874], [-2.933, 6.251, 21.861]]}, "structure_relaxed_in_r2scan": {"lattice_angstrom": [[3.921, 5.545, 0.0], [-7.841, 5.545, 0.0], [2.593, -1.842, 39.751]], "species": ["Y", "Y", "S", "S", "Y", "S", "S", "S", "S", "Y", "Y", "Si", "Ge", "Si", "Ge", "Ge", "Si", "Ge", "Si", "Si", "Ge", "Si", "Ge", "Si", "Ge", "Si", "Ge", "Si", "Ge", "Si", "Si", "Si", "Ge", "Ge", "Ge", "Si", "Si", "Si", "Ge", "Ge", "Ge", "Si", "Si", "Si", "Ge", "Ge", "Ge", "Si", "Si", "Si", "Ge", "Ge", "Ge", "Si", "Si", "Si", "Ge", "Ge", "Ge", "Si", "Si", "Si", "Ge", "Ge", "Ge", "Si", "Si", "Si", "Ge", "Ge", "Ge", "Ge", "Si", "Ge", "Si", "Ge", "Si", "Ge", "Si", "Ge", "Si", "Si", "Ge", "Si", "Ge", "Ge", "Si", "Ge", "Si", "Y", "Y", "S", "S", "S", "S", "Y", "S", "S", "Y", "Y", "Y", "Y", "Y", "S", "S", "S", "Y", "Y", "Y", "S", "S", "S", "Y", "Y", "Y", "S", "S", "S"], "cartesian_positions_angstrom": [[1.65, 4.39, -15.93], [-3.584, 2.654, -15.946], [-2.248, 7.21, -16.003], [-3.612, 10.91, -15.982], [-4.892, 6.28, -15.914], [-0.96, 3.509, -15.912], [0.984, 6.302, -14.249], [-4.025, 4.574, -14.073], [-5.734, 7.982, -14.019], [-1.597, 5.706, -13.696], [-0.354, 1.337, -13.658], [-2.095, 8.117, -11.946], [-3.788, 9.946, -11.957], [2.034, 3.1, -11.769], [-0.073, 4.252, -11.741], [-3.976, 3.817, -11.631], [-1.879, 2.656, -11.67], [-5.867, 6.977, -9.934], [-3.933, 5.538, -9.887], [-3.879, 11.079, -9.829], [-1.98, 6.939, -9.824], [-0.018, 5.542, -9.739], [1.969, 6.874, -9.697], [-5.856, 8.338, -7.906], [-3.937, 4.143, -7.887], [-1.977, 8.293, -7.844], [-3.889, 9.728, -7.848], [-1.962, 2.77, -7.804], [-0.001, 4.145, -7.813], [-3.927, 5.535, -5.903], [-7.834, 5.554, -5.882], [0.003, 5.539, -5.868], [-1.96, 6.921, -5.88], [-5.871, 6.948, -5.916], [1.958, 6.929, -5.86], [-1.96, 8.317, -3.921], [-5.881, 8.317, -3.921], [-1.96, 2.772, -3.921], [-3.921, 4.158, -3.921], [-3.921, 9.703, -3.921], [0.0, 4.158, -3.921], [-3.921, 5.545, -1.96], [0.0, 0.0, -1.96], [0.0, 5.545, -1.96], [-1.96, 6.931, -1.96], [-5.881, 6.931, -1.96], [1.96, 6.931, -1.96], [-1.96, 8.317, 0.0], [-5.881, 8.317, 0.0], [-1.96, 2.772, 0.0], [-3.921, 4.158, 0.0], [-3.921, 9.703, 0.0], [0.0, 4.158, 0.0], [-3.921, 5.545, 1.96], [-7.841, 5.545, 1.96], [0.0, 5.545, 1.96], [-1.96, 6.931, 1.96], [-5.881, 6.931, 1.96], [1.96, 6.931, 1.96], [-1.96, 8.317, 3.921], [1.96, 2.772, 3.921], [-1.96, 2.772, 3.921], [-3.921, 4.158, 3.921], [-3.921, 9.703, 3.921], [0.0, 4.158, 3.921], [-3.921, 5.538, 5.868], [-7.851, 5.534, 5.904], [0.003, 5.552, 5.883], [-1.967, 6.928, 5.86], [-5.884, 6.919, 5.88], [1.966, 6.946, 5.916], [-3.928, 4.143, 7.813], [-1.968, 8.312, 7.807], [0.024, 4.18, 7.85], [-5.904, 8.291, 7.845], [-3.943, 9.686, 7.888], [-1.943, 2.79, 7.907], [-1.961, 6.868, 9.7], [-3.949, 5.538, 9.74], [-5.909, 6.935, 9.824], [0.033, 5.529, 9.833], [-3.942, 11.079, 9.89], [-1.956, 1.429, 9.938], [-1.889, 8.203, 11.67], [-3.987, 9.358, 11.633], [-4.006, 4.257, 11.747], [-1.903, 3.098, 11.774], [0.123, 4.387, 11.958], [-6.023, 8.105, 11.951], [-0.368, 6.862, 13.647], [-5.533, 5.696, 13.719], [-1.839, 2.434, 14.024], [-4.046, 10.116, 14.087], [-2.955, 6.315, 14.257], [-4.9, 3.523, 15.928], [-0.988, 0.74, 15.925], [0.29, 5.376, 16.003], [-6.189, 7.224, 16.006], [-3.598, 8.207, 15.96], [-2.287, 4.397, 15.938], [0.97, 3.52, 17.955], [-0.34, 7.238, 17.962], [-5.557, 5.36, 17.978], [-1.64, 2.59, 17.902], [-2.943, 6.284, 17.912], [-4.26, 10.006, 17.93], [-2.29, 4.44, 19.894], [-3.598, 8.135, 19.886], [-0.994, 0.763, 19.87], [-4.909, 3.519, 19.895], [-6.214, 7.222, 19.87], [0.318, 5.373, 19.884], [-5.565, 5.381, 21.791], [0.98, 3.498, 21.8], [-0.343, 7.224, 21.813], [-4.255, 9.991, 21.848], [-1.649, 2.612, 21.849], [-2.946, 6.279, 21.851]]}}, {"contact_face": "(100)", "contact_strains_percent": [6.4, 0.3], "area_angstrom2": 65.2, "formula": "Ge40S24Si38Y24", "electron_barrier_eV": 1.02, "hole_barrier_eV": 0.02, "interface_energy_J_per_m2": 0.61, "k_mesh": [6, 2, 1], "largest_force_eV_per_angstrom": 0.085, "relaxation_settled": true, "thickest_mixed_layer_angstrom": 0.0, "contact_atoms": 48, "contact_atoms_over_3.6_angstrom_from_the_semiconductors": 36, "structure_from_the_learned_potential": {"lattice_angstrom": [[0.0, 5.545, 0.0], [-11.762, 0.0, 0.0], [-1.971, -2.792, 43.414]], "species": ["Y", "Y", "S", "S", "Y", "Y", "S", "S", "S", "S", "S", "S", "Y", "Y", "Y", "Y", "Ge", "Si", "Ge", "Si", "Ge", "Ge", "Ge", "Ge", "Si", "Si", "Ge", "Si", "Si", "Si", "Si", "Ge", "Ge", "Ge", "Si", "Si", "Si", "Ge", "Ge", "Ge", "Si", "Si", "Si", "Ge", "Ge", "Ge", "Si", "Si", "Si", "Ge", "Ge", "Ge", "Si", "Si", "Si", "Ge", "Ge", "Ge", "Si", "Si", "Si", "Ge", "Ge", "Ge", "Si", "Si", "Si", "Ge", "Ge", "Ge", "Si", "Si", "Si", "Ge", "Ge", "Ge", "Ge", "Ge", "Ge", "Si", "Si", "Si", "Si", "Ge", "Ge", "Ge", "Si", "Si", "Ge", "Si", "Si", "Ge", "Ge", "Si", "Y", "Y", "Y", "Y", "S", "S", "S", "S", "S", "S", "Y", "Y", "S", "S", "Y", "Y", "Y", "S", "Y", "S", "Y", "S", "Y", "S", "Y", "S", "Y", "S", "Y", "S", "Y", "S"], "cartesian_positions_angstrom": [[0.01, 3.514, -17.657], [-5.87, 3.475, -17.651], [0.011, 0.748, -17.542], [-5.87, 0.696, -17.521], [-2.925, 0.725, -17.618], [-8.818, 0.723, -17.617], [-2.928, 3.497, -17.502], [-8.814, 3.496, -17.502], [-5.872, 3.373, -14.991], [0.009, 3.618, -14.993], [-2.941, 0.729, -14.889], [-8.808, 0.725, -14.889], [-2.918, 3.495, -14.488], [-8.83, 3.493, -14.487], [-5.878, 0.441, -14.017], [0.004, 1.045, -13.913], [-7.72, 4.164, -11.888], [-1.811, 2.835, -11.873], [-4.024, 4.156, -11.888], [-9.935, 2.839, -11.871], [-5.876, 2.468, -11.847], [0.007, 4.46, -11.802], [-1.966, 1.433, -9.876], [-9.784, 1.432, -9.877], [-7.846, 5.502, -9.886], [-3.906, 5.5, -9.887], [-5.874, 1.31, -9.737], [0.004, 0.071, -9.753], [-1.962, 2.772, -7.871], [-9.792, 2.772, -7.871], [-5.877, 2.767, -7.846], [-7.846, 4.164, -7.872], [-3.905, 4.163, -7.872], [-11.757, 4.17, -7.842], [0.002, -0.002, -5.877], [-7.839, -0.002, -5.896], [-3.919, -0.002, -5.896], [-1.957, 1.39, -5.895], [-9.798, 1.39, -5.895], [-5.877, 1.392, -5.878], [-9.802, 2.772, -3.921], [-5.881, 2.772, -3.921], [-1.96, 2.772, -3.921], [0.0, 4.158, -3.921], [-7.841, 4.158, -3.921], [-3.921, 4.158, -3.921], [-7.841, 0.0, -1.96], [-3.921, 0.0, -1.96], [0.0, 0.0, -1.96], [-9.802, 1.386, -1.96], [-5.881, 1.386, -1.96], [-1.96, 1.386, -1.96], [-5.881, 2.772, 0.0], [-1.96, 2.772, 0.0], [-9.802, 2.772, 0.0], [-7.841, 4.158, 0.0], [-3.921, 4.158, 0.0], [0.0, 4.158, 0.0], [-3.921, 0.0, 1.96], [0.0, 0.0, 1.96], [-7.841, 0.0, 1.96], [-5.881, 1.386, 1.96], [-1.96, 1.386, 1.96], [-9.802, 1.386, 1.96], [-1.96, 2.772, 3.921], [-9.802, 2.772, 3.921], [-5.881, 2.772, 3.921], [-3.921, 4.158, 3.921], [0.0, 4.158, 3.921], [-7.841, 4.158, 3.921], [-0.005, -0.004, 5.896], [-7.846, -0.004, 5.877], [-3.924, -0.005, 5.897], [-1.963, 1.39, 5.878], [-9.805, 1.388, 5.894], [-5.883, 1.387, 5.894], [-7.847, 4.16, 7.838], [-11.76, 4.162, 7.873], [-3.934, 4.161, 7.873], [-1.967, 2.762, 7.846], [-9.818, 2.766, 7.87], [-5.879, 2.766, 7.869], [-7.852, 0.065, 9.743], [-1.969, 1.313, 9.755], [-9.824, 1.421, 9.873], [-5.877, 1.422, 9.873], [-3.94, 5.492, 9.891], [-11.763, 5.488, 9.894], [-7.851, 4.45, 11.787], [-1.973, 2.481, 11.802], [-6.033, 2.826, 11.866], [-0.147, 4.113, 11.877], [-3.79, 4.12, 11.875], [-9.667, 2.82, 11.868], [-7.859, 1.026, 13.907], [-1.971, 0.452, 13.988], [-4.925, 3.472, 14.488], [-10.776, 3.48, 14.492], [-4.897, 0.704, 14.866], [-10.804, 0.712, 14.868], [-1.97, 3.358, 14.963], [-7.85, 3.602, 14.979], [-10.791, 3.48, 17.482], [-4.913, 3.477, 17.482], [-4.917, 0.704, 17.598], [-10.789, 0.707, 17.6], [-1.97, 0.676, 17.5], [-7.851, 0.729, 17.519], [-1.968, 3.454, 17.628], [-7.85, 3.494, 17.642], [-10.787, 3.477, 20.342], [-7.844, 3.484, 20.342], [-7.846, 0.711, 20.34], [-4.904, 0.704, 20.312], [-4.904, 3.476, 20.342], [-1.963, 3.469, 20.33], [-1.964, 0.696, 20.328], [-10.786, 0.705, 20.314], [-10.781, 0.704, 23.048], [-7.84, 0.697, 23.063], [-7.841, 3.468, 23.063], [-4.9, 3.476, 23.082], [-4.9, 0.704, 23.048], [-1.96, 0.712, 23.054], [-1.961, 3.484, 23.049], [-10.781, 3.476, 23.083]]}, "structure_relaxed_in_r2scan": {"lattice_angstrom": [[0.0, 5.545, 0.0], [-11.762, 0.0, 0.0], [-1.97, -2.784, 43.388]], "species": ["Y", "Y", "S", "S", "Y", "Y", "S", "S", "S", "S", "S", "S", "Y", "Y", "Y", "Y", "Ge", "Si", "Ge", "Si", "Ge", "Ge", "Ge", "Ge", "Si", "Si", "Ge", "Si", "Si", "Si", "Si", "Ge", "Ge", "Ge", "Si", "Si", "Si", "Ge", "Ge", "Ge", "Si", "Si", "Si", "Ge", "Ge", "Ge", "Si", "Si", "Si", "Ge", "Ge", "Ge", "Si", "Si", "Si", "Ge", "Ge", "Ge", "Si", "Si", "Si", "Ge", "Ge", "Ge", "Si", "Si", "Si", "Ge", "Ge", "Ge", "Si", "Si", "Si", "Ge", "Ge", "Ge", "Ge", "Ge", "Ge", "Si", "Si", "Si", "Si", "Ge", "Ge", "Ge", "Si", "Si", "Ge", "Si", "Si", "Ge", "Ge", "Si", "Y", "Y", "Y", "Y", "S", "S", "S", "S", "S", "S", "Y", "Y", "S", "S", "Y", "Y", "Y", "S", "Y", "S", "Y", "S", "Y", "S", "Y", "S", "Y", "S", "Y", "S", "Y", "S"], "cartesian_positions_angstrom": [[0.006, 3.508, -17.613], [-5.874, 3.468, -17.614], [0.006, 0.741, -17.572], [-5.875, 0.691, -17.556], [-2.931, 0.716, -17.584], [-8.819, 0.716, -17.584], [-2.934, 3.488, -17.515], [-8.817, 3.488, -17.516], [-5.876, 3.353, -14.986], [0.005, 3.623, -14.985], [-2.936, 0.714, -14.889], [-8.813, 0.714, -14.89], [-2.931, 3.479, -14.434], [-8.824, 3.479, -14.434], [-5.878, 0.461, -13.981], [0.002, 1.017, -13.886], [-7.72, 4.182, -11.89], [-1.813, 2.828, -11.873], [-4.035, 4.181, -11.89], [-9.944, 2.828, -11.873], [-5.879, 2.462, -11.847], [0.003, 4.468, -11.804], [-1.97, 1.44, -9.872], [-9.787, 1.44, -9.872], [-7.851, 5.501, -9.866], [-3.906, 5.5, -9.866], [-5.878, 1.308, -9.728], [0.002, 0.072, -9.75], [-1.964, 2.774, -7.863], [-9.794, 2.774, -7.863], [-5.879, 2.767, -7.837], [-7.85, 4.161, -7.862], [-3.907, 4.16, -7.861], [-11.76, 4.172, -7.838], [0.001, -0.005, -5.872], [-7.84, 0.001, -5.893], [-3.92, 0.002, -5.893], [-1.956, 1.39, -5.893], [-9.803, 1.39, -5.894], [-5.879, 1.394, -5.872], [-9.802, 2.772, -3.921], [-5.881, 2.772, -3.921], [-1.96, 2.772, -3.921], [0.0, 4.158, -3.921], [-7.841, 4.158, -3.921], [-3.921, 4.158, -3.921], [-7.841, 0.0, -1.96], [-3.921, 0.0, -1.96], [0.0, 0.0, -1.96], [-9.802, 1.386, -1.96], [-5.881, 1.386, -1.96], [-1.96, 1.386, -1.96], [-5.881, 2.772, 0.0], [-1.96, 2.772, 0.0], [-9.802, 2.772, 0.0], [-7.841, 4.158, 0.0], [-3.921, 4.158, 0.0], [0.0, 4.158, 0.0], [-3.921, 0.0, 1.96], [0.0, 0.0, 1.96], [-7.841, 0.0, 1.96], [-5.881, 1.386, 1.96], [-1.96, 1.386, 1.96], [-9.802, 1.386, 1.96], [-1.96, 2.772, 3.921], [-9.802, 2.772, 3.921], [-5.881, 2.772, 3.921], [-3.921, 4.158, 3.921], [0.0, 4.158, 3.921], [-7.841, 4.158, 3.921], [-0.004, -0.002, 5.893], [-7.844, -0.007, 5.874], [-3.923, -0.002, 5.894], [-1.963, 1.393, 5.875], [-9.803, 1.388, 5.894], [-5.884, 1.388, 5.894], [-7.845, 4.165, 7.838], [-11.759, 4.16, 7.864], [-3.932, 4.16, 7.864], [-1.965, 2.76, 7.845], [-9.815, 2.77, 7.865], [-5.877, 2.769, 7.866], [-7.847, 0.066, 9.745], [-1.966, 1.318, 9.756], [-9.82, 1.431, 9.873], [-5.874, 1.431, 9.874], [-3.934, 5.493, 9.874], [-11.76, 5.494, 9.873], [-7.848, 4.461, 11.797], [-1.968, 2.487, 11.812], [-6.035, 2.817, 11.873], [-0.147, 4.144, 11.88], [-3.786, 4.146, 11.881], [-9.661, 2.816, 11.873], [-7.851, 1.003, 13.886], [-1.969, 0.472, 13.947], [-4.914, 3.472, 14.431], [-10.785, 3.472, 14.431], [-4.904, 0.704, 14.875], [-10.791, 0.704, 14.875], [-1.968, 3.345, 14.967], [-7.85, 3.611, 14.978], [-10.789, 3.475, 17.504], [-4.908, 3.475, 17.504], [-4.909, 0.703, 17.573], [-10.784, 0.703, 17.574], [-1.967, 0.677, 17.548], [-7.847, 0.728, 17.559], [-1.966, 3.453, 17.597], [-7.849, 3.495, 17.605], [-10.79, 3.476, 20.37], [-7.847, 3.481, 20.31], [-7.849, 0.71, 20.364], [-4.907, 0.704, 20.285], [-4.904, 3.476, 20.371], [-1.966, 3.474, 20.301], [-1.966, 0.702, 20.359], [-10.788, 0.704, 20.285], [-10.785, 0.705, 23.006], [-7.845, 0.7, 23.073], [-7.844, 3.473, 23.02], [-4.904, 3.477, 23.093], [-4.906, 0.705, 23.007], [-1.964, 0.709, 23.07], [-1.966, 3.481, 23.011], [-10.786, 3.477, 23.093]]}}], "notes_on_the_results": {"notes": ["at hole barriers under 0.13 eV the Fermi level is inside r²SCAN's own valence band, whose holes may hold the barrier up", "the search could add or remove atoms at the chemical potentials given, as if from a reservoir, and the interface energy includes what that gained; had the two crystals been their only source, with pure elements left over, the same cells would give 0.96 J/m², or less if those elements reacted in turn"]}, "run_times": ["structure search with the learned potential PET-MAD, 4 runs (78 to 164 atoms): 220 to 579 s each on 16 vCPUs (AMD EPYC, Intel Xeon).", "r²SCAN relaxation in our DFT code, 4 runs (78 to 164 atoms): 66 to 141 s each on 16 vCPUs (AMD EPYC, Intel Xeon).", "r²SCAN single point in our DFT code (164 atoms): 313 s on 16 vCPUs (AMD EPYC).", "r²SCAN single point in our DFT code, 3 runs (78 to 126 atoms): 88 to 110 s each on 16 vCPUs (AMD EPYC, Intel Xeon)."]}